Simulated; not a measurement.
{"formula": "CaPbBr4", "space_group": "C2/m", "property": "band gap", "method": {"name": "HSE06, without phonons or spin–orbit coupling, but for the values that name the coupling", "program": "dft", "known_error": "In our tests on ten halides of Tl or Pb, HSE06 without spin–orbit coupling missed the measured gap by 0.3 eV on average, either way."}, "notes": ["The change that spin–orbit coupling makes to the gap is from HSE06 made self-consistent with it.", "In our tests on five halides of Tl or Pb, HSE06's gap with the coupling was 0.4 to 1.0 eV narrower than the measured one.", "Coordinates of k are in the reciprocal axes of the conventional cell."], "structure": {"cell": {"a": 14.531, "b": 4.293, "c": 7.539, "beta": 120.66}, "sites": [["Ca", "2a", 0, 0, 0], ["Pb", "2d", 0, 0.5, 0.5], ["Br", "4i", 0.1301, 0, 0.8106], ["Br", "4i", 0.3736, 0, 0.7198]], "relaxed_in": "r²SCAN+rVV10", "starting_structure": "a calculated one, made by putting other elements into a structure from the Materials Project or the Crystallography Open Database and relaxing it with the learned potential PET-OMat"}, "values": {"band_gap_eV": 3.96, "gap_type": "indirect", "valence_top_at": "zone-boundary point k = (0, 0, 0.5)", "conduction_bottom_at": "zone-boundary point k = (1, 0, 0)", "least_direct_gap_eV": 4.1, "least_direct_gap_at": "zone-boundary point k = (0, 0, 0.5)", "band_gap_with_spin_orbit_eV": 3.39, "least_direct_gap_with_spin_orbit_eV": 3.47}, "ground_state": {"method": "r²SCAN+rVV10", "program": "dft", "energy_above_hull_meV_per_atom": 21, "band_gap_eV": 3.48, "band_gap_with_spin_orbit_eV": 2.92, "magnetic_order": "none"}, "run_times": {"this_property": ["HSE06 single point with band energies, 2 runs (6 atoms): 6 s (30 k-points, bands at 2 k-points) and 10 s (36 k-points, bands at 3 k-points) on 16 vCPUs (AMD EPYC).", "HSE06+SOC single point with band energies (6 atoms, 30 k-points, bands at 2 k-points): 36 s on 16 vCPUs (AMD EPYC).", "Together these used 14 vCPU-minutes."]}}